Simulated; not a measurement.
{"material": "amorphous SiO₂/largely crystalline HfO₂ with an oxide layer of U", "family": "dipole layers between amorphous silica and largely crystalline hafnia", "design": {"dopant": "U", "codopant": null, "share": 50}, "added_cations_1e14_per_cm2": {"U": 7.26}, "method": "Learned potentials made this structure. NEP89 quenched the two films, and PET-MAD relaxed them, and then, with every mass set to 25 u, melted the middle of the stack at 5000 K, held it at 3200 K for 4.5 ps, cooled it to 1400 K in 9 ps and then to 100 K, and relaxed it. r²SCAN at 500 eV (PAW, Γ point, dipole correction) then relaxed it for up to 12 steps, towards 0.12 eV/Å. Atoms tagged 0 stayed where the potentials put them, and those tagged 2 moved as one body. The undoped stacks' and crystalline oxides' values were calculated beforehand in the DFT code, with the same PAW files. A threshold shift is the vacuum step of a blank, which is the same stack with a layer of HfO₂, less this stack's.", "check_against_measurements": "This method missed its check: for six elements, differences between mean shifts were 0.32 V off, where 0.25 was allowed and predicting no change gives 0.44. That supports a large change's direction, and not its size. The other quantities are unchecked. No measured shift was compared for U.", "limits": "There is no silicon channel, gate metal or fixed charge, and the layer was put at the interface by hand. The potentials have no explicit long-range electrostatics. PET-MAD's energies favour large dipoles more than r²SCAN's do, so it probably exaggerates differences between layers. The slab's free faces can set its gap. The melt's height is fixed by an assumed volume for each oxide, which the added thickness mostly repeats.", "note": "This is one small glass. Its step scatters from glass to glass by 0.6 to 1.2 V, depending on the layer, so only the mean of many is a prediction. A state's shares are as the DFT code divides it among the atoms, and another division would give other shares.", "zero_of_the_shifts": "The blank only adds HfO₂ to HfO₂, which should shift nothing, yet its vacuum step lies 0.26 ± 0.05 V from that of the stack with no layer, for an unknown cause. So the zero of these shifts is unsure by about that much, and those from the blank were mostly more negative than the measured ones.", "threshold_shift_of_all_cells_V": {"mean": -0.264, "standard_error": 0.067, "cells": 119, "mean_from_the_stack_with_no_layer": -0.005}, "r2SCAN": {"vacuum_step_hafnia_less_silica_eV": -2.027, "slab_gap_eV": 1.807, "highest_filled_state_shares": {"O": 0.89, "Si": 0.01, "Hf": 0.01, "U": 0.09}, "lowest_empty_state_shares": {"O": 0.11, "Si": 0.0, "Hf": 0.01, "U": 0.88}, "threshold_shift_V": 0.1, "largest_force_left_eV_per_angstrom": 0.097, "dopants": {"U": {"effective_coordination_number": 4.36, "oxygen_bond_angstrom": 2.008, "share_of_its_oxygens_on_Si": 0.1, "share_of_its_oxygens_on_Hf": 0.42}}, "Si_O_Si_bridges": 46, "oxygens_on_one_Si": 4, "O_O_bonds": 0}, "structure_from_the_learned_potentials": {"cell_angstrom": [10.5, 10.5, 31.0], "elements": "O O O O Si O O Si Si Si O O Si O O O O Si Si O O O O O Si Si O Si O O O O O Si Si Si O Si Si Si Si O O O O O O Si O O O O O O O O O O Si Si Si O O Si O O Si O O O Si O O O O O Hf O O Hf O O O O Hf O O O O O O O Hf O Hf O Hf O O Hf O O Hf Hf Hf Hf O Hf Hf O O Hf O O Hf O O O O O O Hf Hf O Hf O O O O O Hf Hf Hf O O Hf O Hf O O Hf O O O O O O O O U O O O O O O U O O O O U U U O O O O U O U O O O O U", "tags": "10110100000110001001000101100101011111111000110110010101111011101001000121111222212212211111221112221112111221121212212121112112121222221221122211111111111111111111111111111111", "positions_angstrom": [[2.58, 6.946, 10.31], [8.428, 9.501, 7.593], [1.256, 2.685, 9.738], [9.749, 4.859, 15.445], [6.46, 1.243, 6.116], [7.148, 6.577, 11.933], [7.334, 5.438, 5.833], [0.918, 10.482, 6.63], [5.293, 10.36, 8.361], [8.407, 6.592, 6.292], [3.147, 2.494, 6.199], [2.841, 5.954, 15.185], [6.557, 7.905, 11.206], [2.041, 4.934, 6.169], [6.105, 4.55, 8.083], [6.341, 0.931, 7.709], [5.232, 10.419, 9.95], [0.314, 2.493, 8.443], [7.405, 8.448, 8.288], [1.787, 10.048, 10.269], [0.814, 1.424, 7.353], [8.409, 8.034, 5.461], [5.873, 8.886, 7.9], [4.58, 5.148, 10.3], [0.693, 5.272, 7.037], [5.25, 10.398, 11.583], [5.588, 1.412, 12.1], [3.574, 0.929, 6.244], [9.287, 2.164, 8.836], [5.399, 2.793, 9.876], [3.861, 0.274, 7.72], [3.762, 9.996, 12.051], [2.281, 0.068, 5.732], [0.525, 9.488, 9.427], [2.612, 6.539, 13.681], [0.23, 5.157, 12.278], [5.696, 0.24, 18.623], [1.083, 6.667, 9.788], [9.108, 1.289, 10.2], [7.545, 5.116, 12.585], [2.248, 10.481, 11.772], [7.872, 6.982, 7.784], [10.147, 10.115, 5.682], [5.003, 0.852, 5.446], [6.357, 9.289, 12.069], [0.189, 7.994, 9.887], [0.218, 3.897, 7.702], [6.389, 2.44, 11.122], [2.258, 1.598, 11.83], [9.927, 5.966, 6.266], [1.153, 6.205, 8.265], [5.023, 7.584, 10.795], [7.592, 0.254, 5.456], [1.177, 10.019, 12.889], [3.555, 4.084, 8.21], [7.583, 1.453, 10.612], [0.535, 1.546, 15.206], [6.95, 3.829, 11.748], [1.016, 2.48, 11.345], [6.264, 4.364, 6.451], [3.935, 6.429, 11.003], [9.696, 10.331, 9.815], [0.35, 5.608, 10.734], [4.898, 4.13, 9.124], [10.026, 1.829, 11.429], [6.743, 2.852, 6.002], [3.355, 4.049, 6.584], [1.01, 3.749, 12.322], [0.94, 9.397, 7.834], [4.732, 4.597, 5.896], [8.635, 9.6, 5.983], [7.447, 8.32, 9.907], [4.513, 9.549, 23.738], [7.622, 8.162, 17.783], [3.131, 7.709, 21.93], [5.638, 6.047, 19.953], [4.266, 0.946, 19.949], [7.282, 0.803, 25.498], [1.984, 9.547, 23.532], [0.742, 2.55, 25.12], [7.281, 7.805, 25.51], [8.375, 4.246, 21.801], [7.281, 4.298, 25.504], [4.838, 4.303, 25.547], [9.683, 0.754, 19.543], [4.838, 7.797, 25.549], [4.517, 2.552, 23.733], [5.864, 4.206, 21.564], [3.021, 0.891, 21.866], [7.052, 4.462, 17.27], [0.587, 4.376, 21.707], [8.363, 0.881, 21.914], [5.986, 2.55, 25.127], [9.76, 9.549, 23.741], [9.69, 4.2, 20.183], [2.726, 8.115, 13.761], [1.81, 2.656, 21.433], [4.84, 0.802, 25.549], [7.233, 6.058, 23.549], [5.985, 9.549, 25.13], [10.469, 8.937, 18.5], [0.674, 7.877, 21.12], [3.935, 6.427, 16.979], [0.736, 6.05, 25.123], [6.971, 2.496, 21.387], [1.954, 9.487, 21.465], [8.197, 2.433, 19.683], [3.398, 7.8, 24.018], [5.981, 6.051, 25.13], [0.564, 0.136, 20.829], [0.354, 5.827, 19.7], [8.646, 7.801, 24.031], [2.966, 8.742, 16.364], [7.231, 9.551, 23.545], [4.377, 4.395, 19.975], [4.515, 6.052, 23.73], [10.094, 4.304, 25.551], [3.073, 6.086, 19.962], [2.035, 7.803, 25.496], [4.24, 4.813, 17.997], [9.762, 6.053, 23.737], [1.691, 6.082, 21.392], [7.254, 9.593, 21.496], [3.111, 4.312, 21.838], [3.401, 4.301, 24.015], [9.502, 6.612, 17.383], [1.846, 6.702, 17.516], [1.988, 2.552, 23.532], [8.55, 9.488, 20.011], [2.035, 4.297, 25.489], [4.367, 7.668, 20.113], [3.403, 0.8, 24.015], [8.649, 4.302, 24.03], [10.095, 0.801, 25.55], [9.764, 2.554, 23.737], [0.74, 9.547, 25.122], [5.654, 6.527, 16.012], [8.652, 0.801, 24.027], [2.035, 0.798, 25.486], [0.396, 8.264, 15.41], [6.993, 6.064, 21.433], [1.985, 6.056, 23.536], [10.092, 7.798, 25.554], [7.237, 2.556, 23.543], [8.202, 0.4, 17.882], [5.909, 8.084, 21.337], [0.212, 1.137, 17.896], [8.11, 7.406, 15.129], [8.878, 10.262, 15.145], [7.547, 5.813, 16.026], [5.633, 2.668, 19.53], [0.196, 2.475, 20.228], [1.452, 4.082, 16.585], [4.56, 7.981, 18.158], [9.166, 5.039, 12.583], [8.354, 6.012, 19.889], [6.9, 2.167, 17.76], [3.46, 9.55, 20.119], [3.619, 5.986, 12.536], [5.845, 0.719, 21.306], [7.062, 4.995, 14.106], [9.615, 7.591, 19.459], [1.706, 9.603, 14.907], [8.276, 9.251, 16.466], [6.006, 9.524, 15.972], [1.037, 6.102, 13.343], [8.183, 2.347, 16.265], [3.105, 2.645, 19.9], [10.385, 2.656, 16.537], [3.251, 0.566, 17.984], [0.668, 5.946, 16.272], [3.139, 0.313, 14.98], [9.778, 3.762, 18.023], [5.488, 1.745, 16.541], [8.347, 7.733, 21.925], [4.492, 10.145, 16.92]]}, "structure_after_r2SCAN": {"cell_angstrom": [10.5, 10.5, 31.0], "elements": "O O O O Si O O Si Si Si O O Si O O O O Si Si O O O O O Si Si O Si O O O O O Si Si Si O Si Si Si Si O O O O O O Si O O O O O O O O O O Si Si Si O O Si O O Si O O O Si O O O O O Hf O O Hf O O O O Hf O O O O O O O Hf O Hf O Hf O O Hf O O Hf Hf Hf Hf O Hf Hf O O Hf O O Hf O O O O O O Hf Hf O Hf O O O O O Hf Hf Hf O O Hf O Hf O O Hf O O O O O O O O U O O O O O O U O O O O U U U O O O O U O U O O O O U", "tags": "10110100000110001001000101100101011111111000110110010101111011101001000121111222212212211111221112221112111221121212212121112112121222221221122211111111111111111111111111111111", "positions_angstrom": [[2.561, 6.941, 10.317], [8.428, 9.501, 7.593], [1.26, 2.668, 9.74], [9.537, 4.747, 15.411], [6.46, 1.243, 6.116], [7.13, 6.558, 11.939], [7.334, 5.438, 5.833], [0.918, 10.482, 6.63], [5.293, 10.36, 8.361], [8.407, 6.592, 6.292], [3.147, 2.494, 6.199], [2.761, 5.823, 15.143], [6.548, 7.895, 11.209], [2.041, 4.934, 6.169], [6.105, 4.55, 8.083], [6.341, 0.931, 7.709], [5.23, 10.408, 9.953], [0.314, 2.493, 8.443], [7.405, 8.448, 8.288], [1.775, 10.031, 10.277], [0.814, 1.424, 7.353], [8.409, 8.034, 5.461], [5.873, 8.886, 7.9], [4.585, 5.152, 10.298], [0.693, 5.272, 7.037], [5.249, 10.377, 11.58], [5.58, 1.39, 12.098], [3.574, 0.929, 6.244], [9.287, 2.164, 8.836], [5.377, 2.784, 9.875], [3.861, 0.274, 7.72], [3.763, 9.963, 12.06], [2.281, 0.068, 5.732], [0.517, 9.478, 9.42], [2.549, 6.452, 13.658], [0.182, 5.108, 12.24], [5.484, 0.045, 18.615], [1.067, 6.661, 9.783], [9.098, 1.274, 10.185], [7.512, 5.09, 12.564], [2.258, 10.455, 11.767], [7.872, 6.982, 7.784], [10.147, 10.115, 5.682], [5.003, 0.852, 5.446], [6.357, 9.274, 12.081], [0.176, 7.987, 9.891], [0.218, 3.897, 7.702], [6.372, 2.416, 11.109], [2.243, 1.568, 11.85], [9.927, 5.966, 6.266], [1.153, 6.205, 8.265], [5.005, 7.58, 10.825], [7.592, 0.254, 5.456], [1.189, 9.976, 12.898], [3.555, 4.084, 8.21], [7.573, 1.444, 10.6], [0.551, 1.372, 15.343], [6.918, 3.807, 11.746], [1.007, 2.443, 11.335], [6.264, 4.364, 6.451], [3.918, 6.42, 10.996], [9.685, 10.318, 9.801], [0.327, 5.59, 10.717], [4.898, 4.13, 9.124], [10.021, 1.793, 11.423], [6.743, 2.852, 6.002], [3.355, 4.049, 6.584], [0.991, 3.72, 12.305], [0.94, 9.397, 7.834], [4.732, 4.597, 5.896], [8.635, 9.6, 5.983], [7.435, 8.306, 9.911], [4.187, 9.388, 23.707], [7.52, 7.952, 17.743], [2.828, 7.549, 21.888], [5.345, 5.877, 19.933], [3.98, 0.791, 19.869], [6.956, 0.642, 25.467], [1.658, 9.386, 23.501], [0.416, 2.388, 25.089], [6.955, 7.644, 25.478], [8.064, 4.09, 21.789], [6.955, 4.137, 25.473], [4.512, 4.142, 25.515], [9.358, 0.609, 19.585], [4.512, 7.636, 25.518], [4.191, 2.39, 23.702], [5.55, 4.042, 21.542], [2.709, 0.732, 21.821], [6.835, 4.368, 17.365], [0.299, 4.237, 21.68], [8.065, 0.714, 21.851], [5.66, 2.389, 25.096], [9.434, 9.388, 23.71], [9.394, 4.044, 20.19], [2.615, 8.035, 13.776], [1.534, 2.511, 21.415], [4.513, 0.641, 25.518], [6.906, 5.897, 23.518], [5.659, 9.388, 25.099], [10.11, 8.763, 18.414], [0.389, 7.716, 21.063], [3.768, 6.234, 16.956], [0.41, 5.889, 25.092], [6.642, 2.338, 21.357], [1.694, 9.336, 21.428], [7.902, 2.327, 19.68], [3.072, 7.638, 23.987], [5.655, 5.889, 25.099], [0.261, -0.114, 20.759], [0.049, 5.68, 19.68], [8.319, 7.64, 24.0], [2.809, 8.649, 16.339], [6.905, 9.39, 23.514], [4.097, 4.217, 19.929], [4.189, 5.89, 23.699], [9.768, 4.142, 25.52], [2.784, 5.923, 19.904], [1.709, 7.642, 25.465], [4.003, 4.615, 17.956], [9.435, 5.892, 23.706], [1.416, 5.919, 21.349], [6.92, 9.443, 21.462], [2.815, 4.162, 21.803], [3.075, 4.14, 23.984], [9.375, 6.392, 17.355], [1.68, 6.549, 17.414], [1.662, 2.391, 23.501], [8.215, 9.315, 19.969], [1.709, 4.135, 25.458], [4.081, 7.499, 20.069], [3.077, 0.639, 23.984], [8.323, 4.141, 23.998], [9.768, 0.64, 25.518], [9.438, 2.392, 23.706], [0.414, 9.386, 25.091], [5.532, 6.328, 16.013], [8.326, 0.64, 23.996], [1.708, 0.636, 25.455], [0.229, 8.192, 15.456], [6.694, 5.896, 21.402], [1.659, 5.895, 23.505], [9.766, 7.637, 25.522], [6.911, 2.394, 23.512], [8.009, 0.339, 17.856], [5.612, 7.913, 21.313], [0.013, 1.004, 17.983], [7.997, 7.308, 15.154], [8.775, 10.232, 15.221], [7.421, 5.683, 16.042], [5.349, 2.496, 19.506], [-0.145, 2.283, 20.335], [1.2, 4.016, 16.533], [4.374, 7.795, 18.125], [9.129, 4.988, 12.568], [8.055, 5.837, 19.864], [6.739, 2.133, 17.71], [3.186, 9.387, 20.063], [3.571, 5.95, 12.519], [5.535, 0.548, 21.277], [7.018, 4.965, 14.098], [9.324, 7.44, 19.493], [1.619, 9.529, 14.896], [8.231, 9.114, 16.478], [5.987, 9.416, 15.983], [0.96, 6.043, 13.342], [7.96, 2.324, 16.203], [2.797, 2.483, 19.855], [10.254, 2.476, 16.6], [3.099, 0.438, 17.903], [0.483, 5.893, 16.12], [3.138, 0.166, 14.972], [9.551, 3.533, 18.057], [5.321, 1.643, 16.543], [8.067, 7.565, 21.869], [4.403, 10.002, 16.887]]}, "run_times": ["melt and quench of 2 cells with the learned potential PET-MAD, 64 runs (176 atoms): 2,322 to 5,152 s each on 4 vCPUs (AMD EPYC, Intel Xeon).", "r²SCAN relaxation, 127 runs (176 atoms): 468 to 9,899 s each on 16 vCPUs (AMD EPYC, Intel Xeon).", "HSE06 single point, 4 runs (176 atoms): 691 to 1,403 s each on 16 vCPUs (AMD EPYC, Intel Xeon)."]}